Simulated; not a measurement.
{"formula": "Ni3In2Sn", "space_group": "P6/mmm", "property": "optical response and colour of a metal", "method": {"name": "r²SCAN", "program": "dft", "known_error": "In our tests on 21 metals, its reflectance near 633 nm missed the measured one by 4 percentage points in the median, but by 19 to 28 in copper, TiN and AuAl₂, and in an earlier test by 38 in VN."}, "notes": ["The spectrum is that of independent particles, without local fields or spin–orbit coupling. The free electrons' damping isn't calculated, but taken as 0.1 eV. The transitions between bands are smeared by 0.1 eV, and their lifetimes, which would smooth peaks and dips, are left out.", "A reflectance is a flat surface's at normal incidence, and the colour is that of its mirror reflection in daylight. They and ε are means over polarisations. The film is free-standing and has that mean ε, and the sunlight is AM1.5G. The sphere is far smaller than the wavelength, and a value for a range is a mean over photon energy. The dip is the lowest clear local minimum from 390 to 750 nm, and its place is only rough.", "The lowest plasmon is taken as the first energy at which ε₁ rises through zero with an ε₂ under 2, or under 5 if that zero is sharp. The strongest peak of energy loss can lie far higher. Over 8 eV ε₁ often grazes zero, so the plasmon can be many eV wide, and another zero could have counted. Its energy hasn't been tested against measurement."], "structure": {"cell": {"a": 5.173, "c": 4.394}, "sites": [["Ni", "3f", 0.5, 0, 0], ["In", "2d", "1/3", "2/3", 0.5], ["Sn", "1a", 0, 0, 0]], "relaxed_in": "r²SCAN", "starting_structure": "a calculated one, made by putting other elements into a structure from the Materials Project or the Crystallography Open Database and relaxing it with the learned potential PET-OMat"}, "values": {"unscreened_plasma_energy_of_free_electrons_eV": 5.13, "least_unscreened_plasma_energy_over_polarisations_eV": 3.72, "polarisation_of_plasmon_and_onset": "along c", "lowest_plasmon_eV": 12.62, "interband_onset_eV": null, "reflectance_percent": {"450 nm": 40, "550 nm": 50, "633 nm": 63, "650 nm": 63}, "permittivity_at_633_nm": {"ε1": -6.6, "ε2": 13}, "dip_in_reflectance": {"wavelength_nm": 420, "reflectance_percent": 37}, "interband_ε2": {"0.5 eV": 27, "0.75 eV": 25, "1 eV": 33, "1.25 eV": 36, "1.5 eV": 23, "2 eV": 12, "3 eV": 11, "5 eV": 7.1}, "plasmonic_quality_−ε1/ε2_at_633_nm": 0.5, "colour_CIELAB": {"L*": 77, "a*": 8, "b*": 12, "C*": 15}, "sunlight_absorbed_by_an_opaque_piece_percent": 38, "daylight_through_a_10_nm_film_percent": 39, "width_of_hyperbolic_range_eV": 0.0, "absorption_of_a_small_sphere_in_water_um2_per_um3": {"400 to 700 nm": 21, "700 to 1350 nm": 4.0}, "mean_interband_ε2_from_800_to_2500_nm": 30}, "ground_state": {"method": "r²SCAN", "program": "dft", "energy_above_hull_meV_per_atom": 21, "magnetic_order": "none"}, "notes_on_the_results": {"notes": ["The free electrons' plasma energy is 5.13 eV (3.7 across c and 7.2 along c). The plasmon is given for light polarised along c, where the crystal conducts best. That polarisation's ε₁ first rises through zero at 2.86 eV, but with an ε₂ of 5.8 that is too damped to count as a plasmon. The lowest zero that is sharp, or has little loss, is the plasmon at 12.62 eV.", "Up to 8 eV, the mean ε₂ of the transitions between bands has local peaks of 41 at 1.2 eV and 15 at 3.4 eV. For light polarised along c, the ε₂ of the transitions between bands is already over 1 at 0.3 eV, the lowest energy that is looked at, so no onset is given. A clear window, in which it stays under 1 just above the plasmon, is looked for only where the plasmon lies under 5 eV.", "At 633 nm, by axis, ε is −4.5 + 16i across c and −11 + 6.8i along c. Depending on the polarisation, it reflects 56% across c and 75% along c, a contrast of 19 points.", "Between 0.5 and 5 eV, a small sphere of it in water absorbs with its most prominent peak at 2.28 eV, where its cross-section for each volume is 28 μm² per μm³ and ε is −3.9 + 5.9i for the polarisation that absorbs most. By 5 eV that cross-section has risen further, to 74. The sphere's plasmon needs ε₁ near −3.5 and a small ε₂.", "From 0.64 eV to 1.20 eV, ε₁ is negative for one polarisation and positive for another, and that is the widest of several such stretches. But to count as hyperbolic it has to be larger in size than ε₂ in both, and no such range is 0.05 eV wide. Within that stretch it comes nearest at 0.82 eV, where ε is 18 + 32i across c and −73 + 37i along c.", "The remaining notes are on the crystal's structure and ground state.", "Another structure of this formula, one from our own calculations in space group Pmma, lies 21 meV per atom below the crystal."]}, "run_times": {"this_property": ["r²SCAN single point with independent-particle optics (6 atoms, 810 k-points, 46 empty bands, k·p interpolation between the k-points): 8.1 min on 4 vCPUs (AMD EPYC)."]}}